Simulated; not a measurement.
{"formula": "TeO2", "space_group": "P4_12_12", "property": "a dopant's or impurity's charge states, levels and formation energy", "of": {"defect": "K on Te's site"}, "series": ["Guests on Te's site in TeO2 (P4_12_12)", "K on Te's site in different crystals"], "results": {"r²SCAN": {"method": {"name": "r²SCAN supercell at one k-point, searched from several starting structures in PBEsol, corrected for its size, and set against HSE06's band edges, with the energies of the states that are stable or nearly so from a larger supercell of 96 atoms", "program": "VASP 6.6.1 for the supercells and the alignment of the band edges, and our DFT code for the host's permittivities, gap in HSE06 and competing phases, with our own scripts for the search, the relaxations and the size correction", "known_error": "As it's run here, against 16 measured levels of s and p elements on a site (12 in Si or Ge), this method was 0.09 eV off on average, or 7% of the gap (34% at worst), where guessing mid-gap is 31% off. That passed our mark. It gave no value for 2 more. The tests of the method as it's run here weren't blind: the calculation, and our rules for which values count, were refined after results on those cases had been seen, though nothing was fitted to them. Formation energies were checked only for 8 interstitial 3d metals in Si, and were 0.43 eV (16%) from measured ones on average, and mostly too low.", "formation_energies": "They are VASP's, all lowered by 0.02 eV, which is our DFT code's difference from it on single points at a charge of −3, each with its own elements. That is because VASP's PAW files here are lighter."}, "values": {"host_band_gap_in_HSE06_eV": 4.17, "stable_charges": [1, -1, -3], "transition_levels": [{"charges": "+1/-1", "above_valence_band_eV": 1.38, "below_conduction_band_eV": 2.79}, {"charges": "-1/-3", "above_valence_band_eV": 1.53, "below_conduction_band_eV": 2.63}], "formation_energy_with_fermi_level_at_valence_band_top_eV": {"+1": 2.12, "0": 3.71, "-1": 4.88, "-3": 7.96}, "formation_energy_with_fermi_level_in_mid_gap_eV": 1.71, "growth_for_these_energies": {"favours_the_defect": "most", "chemical_potentials_from_elements_at_0_K_eV": {"K": -3.08, "Te": -0.97}, "in_equilibrium_with": ["O₂ gas at 1000 K and 1 bar", "solid K₂Te₄O₉ from the Materials Project"]}, "capture_of_a_carrier": {"charge_before": 1, "captures": "electron", "zero_phonon_line_eV": 2.58, "relaxation_energy_eV": 1.19, "mean_phonon_energy_meV": 44, "huang_rhys_factor": 27.2, "classical_barrier_to_nonradiative_capture_eV": 0.41, "emission_peak_if_radiative_eV": 1.4, "emission_width_at_300_K_eV": 0.65}}, "bader_charges": {"method": "Bader's partition of r²SCAN's density in our DFT code, on VASP's structures and spins, in units of e. They are usually much smaller than formal charges.", "by_the_cell's_charge": {"+1": {"guest": 0.87, "atom_that_it_replaces": 2.48, "nearest_neighbours": [{"element": "O", "count": 6, "mean_charge": -1.18, "in_the_perfect_crystal": -1.24}]}, "−1": {"guest": 0.86, "atom_that_it_replaces": 2.48, "nearest_neighbours": [{"element": "O", "count": 8, "mean_charge": -1.22, "in_the_perfect_crystal": -1.24}]}, "−3": {"atom_that_it_replaces": 2.48, "nearest_neighbours": [{"element": "O", "count": 8, "mean_charge": -1.25, "in_the_perfect_crystal": -1.24}]}}}, "second_code": {"method": "Our DFT code repeated the stable states in r²SCAN as single points on VASP's structures and spins, with its own PAW files and its own energies of the elements. It then searched each for a lower electronic state, with the spin free and the atoms held. The structures, the band edges, any change in a larger supercell and any hydrogen-like estimate are taken from the first calculation, so those aren't checked.", "levels_above_valence_band": {"(+1/−1)": {"VASP_eV": 1.38, "dft_eV": 1.39, "difference_as_percent_of_the_gap": 0.3}, "(−1/−3)": {"VASP_eV": 1.53, "dft_eV": 1.54, "difference_as_percent_of_the_gap": 0.1}}, "formation_energy_from_the_elements_in_mid_gap": {"VASP_eV": -0.38, "dft_eV": -0.41, "difference_as_percent": -6.0}, "search_by_charge": {"+1": "It found no state more than 0.05 eV lower.", "−1": "It found no state more than 0.05 eV lower.", "−3": "It found no state more than 0.05 eV lower."}}, "g0w0": {"method": "Our DFT code ran G₀W₀ from r²SCAN, without spin–orbit coupling, on the host's own cell, with a k-mesh of 3×3×2, and on the defect's closed shells, with the supercell's 48 sites and one k-point. A closed shell's quasiparticle gives the level with the atoms held, and our own code corrects that for the cell's size, taking its charge as a point. VASP's energy of the relaxation that follows is added where an electron leaves, and subtracted where one arrives. A level that takes several electrons at once is the mean of its steps. These levels weren't converged in the cell's size or checked against measurements, and a d or f level can depend strongly on the functional from which G₀W₀ starts.", "host's_gap_eV": 4.62, "levels": {"(+1/−1)": {"no_value_in_G₀W₀": "Some of the charge went to a band."}, "(−1/−3)": {"r²SCAN's_level_as_percent_of_HSE06's_gap": 37, "G₀W₀'s_level_above_its_valence_band_eV": 1.72, "as_percent_of_its_gap": 37, "steps": [{"from_charge": -1, "to_charge": -2, "G₀W₀'s_level_with_the_atoms_held_eV": 4.03, "r²SCAN's_relaxation_energy_in_the_first_supercell_eV": 1.51, "change_in_a_larger_supercell_eV": -0.34}, {"from_charge": -3, "to_charge": -2, "G₀W₀'s_level_with_the_atoms_held_eV": 0.78, "r²SCAN's_relaxation_energy_in_the_first_supercell_eV": 0.52, "change_in_a_larger_supercell_eV": -0.04}]}}}}, "HSE06": {"method": {"name": "HSE06 supercell at one k-point, with the atoms relaxed from where r²SCAN left them after a search in PBEsol, and corrected for its size, with r²SCAN's changes of energy in a larger supercell of 96 atoms", "program": "Our DFT code, after the semilocal runs in VASP 6.6.1, with our own scripts for the search, the relaxations and the size correction", "known_error": "As it's run here, against 18 measured levels of s and p elements on a site (13 in Si or Ge), this method was 0.08 eV off on average, or 9% of the gap (36% at worst), and mostly too high, where guessing mid-gap is 32% off. That passed our mark. The tests of the method as it's run here weren't blind: the calculation, and our rules for which values count, were refined after results on those cases had been seen, though nothing was fitted to them."}, "values": {"host_band_gap_eV": 4.2, "stable_charges": [1, -1, -3], "transition_levels": [{"charges": "+1/-1", "above_valence_band_eV": 1.22, "below_conduction_band_eV": 2.97}, {"charges": "-1/-3", "above_valence_band_eV": 1.47, "below_conduction_band_eV": 2.72}]}}, "DD-RSH-CAM": {"method": {"name": "DD-RSH-CAM supercell at one k-point, with the atoms relaxed from where r²SCAN left them after a search in PBEsol, and corrected for its size, with r²SCAN's changes of energy in a larger supercell of 96 atoms", "program": "Our DFT code, after the semilocal runs in VASP 6.6.1, with our own scripts for the search, the relaxations and the size correction", "known_error": "As it's run here, against 16 measured levels of s and p elements on a site (13 in Si or Ge), this method was 0.10 eV off on average, or 10% of the gap (42% at worst), and mostly too high, where guessing mid-gap is 31% off. That passed our mark. It gave no value for 2 more. The tests of the method as it's run here weren't blind: the calculation, and our rules for which values count, were refined after results on those cases had been seen, though nothing was fitted to them."}, "values": {"host_band_gap_eV": 4.97, "stable_charges": [1, -1, -3], "transition_levels": [{"charges": "+1/-1", "above_valence_band_eV": 1.61, "below_conduction_band_eV": 3.36}, {"charges": "-1/-3", "above_valence_band_eV": 1.95, "below_conduction_band_eV": 3.02}]}}}, "formation_energy_from_the_elements_in_mid_gap": {"about": "The guest comes from its element at 0 K, and any atom that it replaces returns to its own, so no compound limits their chemical potentials. The Fermi level is in the middle of HSE06's gap, and each method has its own lowest charge there. The elements have r²SCAN's structures and magnetic orders in each method, but for weak moments and moves worth under 0.05 eV, and any change that r²SCAN found in a larger supercell is added in each. Unless it's noted otherwise, the r²SCAN and rev-vdW-DF2 values are VASP's, shifted by our DFT code's difference from it on single points in r²SCAN. The HSE06 value comes from the same code and supercells as its levels, with no dispersion forces. The rev-vdW-DF2 value comes from single points in VASP on r²SCAN's structures and spins, at each charge within 0.5 eV of the lowest in r²SCAN. HSE06's and rev-vdW-DF2's formation energies haven't been checked against measurements.", "r²SCAN": {"program": "VASP, shifted towards our DFT code", "charge": -3, "energy_eV": -0.41}, "HSE06": {"program": "our DFT code", "charge": -3, "energy_eV": -0.49, "by_charge_with_fermi_level_at_valence_band_top_eV": {"+1": 0.4, "−1": 2.85, "−3": 5.8}}, "rev-vdW-DF2": {"program": "VASP, shifted towards our DFT code", "charge": -3, "energy_eV": -0.48}, "agreement": {"on_the_sign": "they agree", "spread_eV": 0.08, "spread_as_percent_of_the_mean_size": 17}}, "explaining_quantities": {"about": "These are for the first supercell, and the charges that came out stable, except those whose energy is only an estimate. Each functional relaxes from the last one's structure, and stops once it's predicted to gain under 8 meV more (16 in r²SCAN, after its first step), so distances may be a few hundredths of an Å off its own minimum, or still the last one's. One k-point can split bonds that should be equal, by as much as 6% for a soft centre in a narrow gap, and so a splitting of that size doesn't show a real distortion. A guest's move off its site may be false too. Orbitals are Kohn–Sham ones at the supercell's one k-point, which misses the band edges, and count from that functional's own valence-band top with no correction for the cell's charge, so they aren't transition levels. The nearest atoms needn't all be bonded.", "host_band_edges_on_r²SCAN's_structure_with_the_mean_potentials_aligned": {"r²SCAN": {"valence_band_top_eV": 0.0, "conduction_band_bottom_eV": 3.41}, "HSE06": {"valence_band_top_eV": -0.56, "conduction_band_bottom_eV": 3.61}}, "host_static_permittivity_in_r²SCAN_principal_values": [19.5, 19.5, 24.2], "r²SCAN": {"moments_and_shares": "within VASP's atomic spheres", "nearest_atoms_of_the_replaced_atom_Å": {"O": [1.88, 1.88, 2.12, 2.12]}, "by_charge": {"+1": {"nearest_atoms_Å": {"O": [2.51, 2.51, 2.68, 2.68, 2.94, 2.94, 3.13, 3.13]}, "guest_off_its_site_Å": 0.58, "largest_move_of_a_host_atom_Å": 1.11, "the_cell's_moment_μB": 0, "highest_filled_orbital": {"eV": 0.23, "percent_on_the_guest": 0}, "lowest_empty_orbital": {"eV": 1.64, "percent_on_the_guest": 0}}, "-1": {"nearest_atoms_Å": {"O": [2.52, 2.65, 2.72, 2.75, 2.93, 3.0, 3.02]}, "guest_off_its_site_Å": 0.64, "largest_move_of_a_host_atom_Å": 1.23, "the_cell's_moment_μB": 0, "highest_filled_orbital": {"eV": 0.19, "percent_on_the_guest": 0}, "lowest_empty_orbital": {"eV": 2.46, "percent_on_the_guest": 0}}, "-3": {"nearest_atoms_Å": {"O": [2.53, 2.53, 2.54, 2.55, 2.8, 2.8, 2.92, 2.92]}, "guest_off_its_site_Å": 0.63, "largest_move_of_a_host_atom_Å": 0.42, "the_cell's_moment_μB": 0, "highest_filled_orbital": {"eV": 0.25, "percent_on_the_guest": 0}, "lowest_empty_orbital": {"eV": 3.34, "percent_on_the_guest": 0}}}}, "HSE06": {"moments_and_shares": "Hirshfeld's and Voronoi's, in our DFT code", "nearest_atoms_of_the_replaced_atom_Å": {"O": [1.87, 1.87, 2.11, 2.11]}, "by_charge": {"+1": {"nearest_atoms_Å": {"O": [2.7, 2.7, 2.96, 2.96]}, "guest_off_its_site_Å": 0.56, "largest_move_of_a_host_atom_Å": 1.15, "the_cell's_moment_μB": 0, "highest_filled_orbital": {"eV": 0.2, "percent_on_the_guest": 0}, "lowest_empty_orbital": {"eV": 2.59, "percent_on_the_guest": 0}}, "-1": {"nearest_atoms_Å": {"O": [2.51, 2.63, 2.75, 2.76, 2.95, 2.99, 3.06]}, "guest_off_its_site_Å": 0.63, "largest_move_of_a_host_atom_Å": 1.27, "the_cell's_moment_μB": 0, "highest_filled_orbital": {"eV": 0.12, "percent_on_the_guest": 0}, "lowest_empty_orbital": {"eV": 3.56, "percent_on_the_guest": 0}}, "-3": {"nearest_atoms_Å": {"O": [2.53, 2.53, 2.55, 2.55, 2.79, 2.79, 2.91, 2.91]}, "guest_off_its_site_Å": 0.66, "largest_move_of_a_host_atom_Å": 0.41, "the_cell's_moment_μB": 0, "highest_filled_orbital": {"eV": 0.14, "percent_on_the_guest": 0}, "lowest_empty_orbital": {"eV": 4.13, "percent_on_the_guest": 0}}}}, "DD-RSH-CAM": {"moments_and_shares": "Hirshfeld's and Voronoi's, in our DFT code", "nearest_atoms_of_the_replaced_atom_Å": {"O": [1.85, 1.85, 2.09, 2.09]}, "by_charge": {"+1": {"nearest_atoms_Å": {"O": [2.49, 2.49, 2.71, 2.71, 2.98, 2.98]}, "guest_off_its_site_Å": 0.54, "largest_move_of_a_host_atom_Å": 1.22, "the_cell's_moment_μB": 0, "highest_filled_orbital": {"eV": 0.15, "percent_on_the_guest": 0}, "lowest_empty_orbital": {"eV": 3.4, "percent_on_the_guest": 0}}, "-1": {"nearest_atoms_Å": {"O": [2.51, 2.61, 2.77, 2.78, 2.97, 2.98, 3.07]}, "guest_off_its_site_Å": 0.64, "largest_move_of_a_host_atom_Å": 1.31, "the_cell's_moment_μB": 0, "highest_filled_orbital": {"eV": 0.04, "percent_on_the_guest": 0}, "lowest_empty_orbital": {"eV": 4.6, "percent_on_the_guest": 0}}, "-3": {"nearest_atoms_Å": {"O": [2.53, 2.53, 2.54, 2.54, 2.82, 2.82, 2.93, 2.93]}, "guest_off_its_site_Å": 0.68, "largest_move_of_a_host_atom_Å": 0.41, "the_cell's_moment_μB": 0, "highest_filled_orbital": {"eV": 0.02, "percent_on_the_guest": 0}, "lowest_empty_orbital": {"eV": 4.9, "percent_on_the_guest": 0}}}}}, "structure": {"host": {"relaxed_in": "r²SCAN", "relaxed_by": "our DFT code", "cell": {"a": 4.844, "c": 7.703}, "sites": [["Te", "4a", 0.0299, 0.0299, 0], ["O", "8b", 0.1388, 0.2619, 0.1841]], "starting_structure": "a measured one from the Crystallography Open Database"}, "defect_in_r²SCAN": {"supercell_vectors_Å": [[-9.689, 0.0, 0.0], [0.0, -9.689, 0.0], [-4.844, -4.844, 7.703]], "the_16_nearest_atoms_from_the_guest_by_charge_Å": {"+1": [["O", -1.02, 2.27, -0.33], ["O", 2.27, -1.02, 0.33], ["O", -0.34, -1.21, -2.37], ["O", -1.21, -0.34, 2.37], ["O", 0.91, 1.27, 2.49], ["O", 1.27, 0.91, -2.49], ["O", -0.89, -2.96, -0.5], ["O", -2.96, -0.88, 0.5], ["Te", -2.39, -2.05, 1.86], ["Te", -2.05, -2.39, -1.86], ["Te", 0.11, 0.01, -3.67], ["Te", 0.01, 0.11, 3.67], ["Te", -1.94, 2.59, -1.88], ["Te", 2.59, -1.94, 1.88], ["O", 1.03, -3.3, 1.44], ["O", -3.3, 1.03, -1.44]], "-1": [["O", 2.24, -1.01, 0.49], ["O", -1.04, 2.28, -0.27], ["O", 0.89, 1.42, 2.05], ["O", -0.44, -1.22, -2.39], ["O", -1.03, -0.31, 2.53], ["O", 1.2, 0.94, -2.51], ["O", -2.83, -0.77, 0.62], ["O", -0.89, -2.85, -0.43], ["Te", -2.26, -1.92, 2.0], ["Te", 0.05, 0.06, -3.62], ["Te", -2.11, -2.39, -1.8], ["O", -1.39, 1.37, -3.15], ["Te", -1.98, 2.63, -1.8], ["O", -3.34, 1.06, -1.34], ["O", 0.99, -3.33, 1.5], ["Te", 2.6, -2.01, 1.97]], "-3": [["O", -1.04, 2.26, -0.41], ["O", 2.26, -1.05, 0.41], ["O", 0.93, 1.51, 1.82], ["O", 1.52, 0.92, -1.83], ["O", -0.39, -1.06, -2.56], ["O", -1.06, -0.39, 2.56], ["O", -2.75, -0.8, 0.55], ["O", -0.8, -2.75, -0.55], ["Te", -2.26, -1.97, 1.94], ["Te", -1.97, -2.26, -1.94], ["O", -3.34, 1.02, -1.41], ["O", 1.02, -3.34, 1.4], ["O", 1.43, -1.46, 3.23], ["O", -1.46, 1.43, -3.23], ["Te", -2.04, 2.64, -1.9], ["Te", 2.64, -2.04, 1.9]]}}}, "notes": {"on all the methods": ["Charges from +1 to −3 were calculated, in a supercell of 48 atoms whose images lie 9.7 Å apart. There, at one mean-value k-point, away from Γ, VASP relaxed 63 defect structures with PBEsol, and then, with r²SCAN, the best at each charge that the defect held. A relaxation stops, often at its first step in the second functional, once it is predicted to gain under 4 meV more in the first or 8 meV in the second (16 after its first step), and that gain is counted. One that runs out of steps may have up to 50 meV left. The size correction (after Kumagai and Oba) uses a static permittivity of 19 to 24 by axis. Of the structures in PBEsol, 44 began from random distortions, at charges of +1, 0, −1, −2 and −3, and one of these came to no usable end. Where PBEsol left other forms near the best there, the lowest few were relaxed in r²SCAN too. That stage found no clearly lower state that is counted.", "At a charge of +1 at least one starting structure didn't settle, or moved atoms too far out for this cell, and is left out.", "This K has no valence electron left to give once the defect's charge is −3, so at −1 and +1 the further holes are on the host's atoms.", "Only the nearest neighbours are listed, so longer bonds may be left out.", "Every value leaves out spin–orbit coupling, which in r²SCAN narrows the host's gap by 0.09 eV (3%).", "The host was relaxed with its symmetry kept. On a coarser k-mesh that both codes took, VASP's gap with the supercell's PAW files differs from our DFT code's in HSE06 by +0.014 eV (+0.3%), and in DD-RSH-CAM by −0.061 eV (−1.2%). The conduction-band bottom is set by our DFT code's gap, so depths below it from VASP's cells would change by as much against VASP's own.", "DD-RSH-CAM's share of exact exchange comes from the electronic permittivity in r²SCAN, and wasn't made self-consistent. Fitted to the screening in the random-phase approximation on r²SCAN's bands, its inverse range is 1.34 Å⁻¹.", "The search can still miss a lower structure. In 91 settled defects of a random sample, twelve further random starting structures at each charge that they held lowered the least energy at some Fermi level by over 0.1 eV in 11, in r²SCAN's first supercell. The median of those falls was 0.4 eV (17% of the gap), and the largest 1.9 eV. Counting unstable charges too, 27 of 424 states fell by over 0.1 eV. This record's values include no such further random structures.", "To scale any error here, 0.1 eV is 2.4% of this crystal's gap in HSE06. The tests and other runs of ours that the methods' notes cite mostly used earlier builds of the programs."], "on r²SCAN": ["Aligned by the mean electrostatic potential, HSE06's valence-band top lies 0.56 eV below r²SCAN's, and its conduction-band bottom 0.20 eV above r²SCAN's, whose gap is 3.41 eV with the supercell's settings. Unless it is said below, a deep level stays put while those edges move, so its depth changes by that edge's shift.", "With r²SCAN, VASP also relaxed the states that are stable or nearly so in a larger supercell, of 96 atoms whose images lie 12.4 Å apart, and corrected them likewise. That changed their energies by −0.20 eV at +1, +0.12 eV at 0, +0.29 eV at −1, −0.06 eV at −2, −0.16 eV at −2 with the hole trapped and −0.10 eV at −3. The results include those changes, while the structures are the first cell's. Any other charge takes the change of the nearest one that was repeated without a trapped carrier. Counting from the valence-band top, the first cell alone gave (+1/−1) at 1.14 eV; (−1/−3) at 1.73 eV. A still larger cell might move (+1/−1) and (−1/−3) by up to as much again, either way.", "The level (+1/−1) takes more than one electron at once (negative U), and there the charge 0 lies 0.20 eV higher. The level (−1/−3) takes more than one electron at once (negative U), and there the charge −2 lies 0.17 eV higher with its hole self-trapped (and its self-interaction taken out).", "At a charge of −3, it has 8 O at 2.53 to 2.92 Å, where Te had 6 O at 1.88 to 2.93 Å, and lies 0.6 Å off the site. At a charge of −1, it has 8 O at 2.50 to 3.02 Å, where Te had 5 O at 1.88 to 2.93 Å, and lies 0.6 Å off the site, and one O atom has moved 1.2 Å away from the defect's site. At a charge of +1, it has 6 O at 2.51 to 2.94 Å, where Te had 4 O at 1.88 to 2.13 Å, and lies 0.6 Å off the site, and 2 O atoms have moved 1.1 Å away from the defect's site.", "At a charge of +1 the defect can capture an electron from the conduction-band bottom, which frees 2.58 eV. The atoms then move, by 4.6 amu^½ Å in mass-weighted distance, and give 1.19 eV to phonons, so the emission peaks at 1.40 eV. That relaxation includes its change of +0.09 eV from the first supercell to the larger one in r²SCAN, since that cell changed the two charges' energies unequally. Of the first supercell's 1.10 eV, 0.21 eV is the correction for the cell's size, mostly for the ions' polarisation beyond it. The motion and its forces are only those within the cell. By the forces that set off that motion, the phonons' mean energy is 44 meV, and so the Huang–Rhys factor is 27. That makes the band 0.54 eV wide at half its height in the cold, and 0.65 eV at 300 K. The two states' parabolas cross 0.41 eV up, which is the classical barrier to capture without light. Any error in HSE06's gap passes into these energies. This capture is at the level (+1/0), 1.58 eV above the valence-band top and 2.58 eV below the conduction-band bottom. That isn't among the levels above, since the state at a charge of 0 misses being stable by 0.20 eV where it comes nearest. In that state, with one unpaired electron and 72% of the atoms' spin on four O and one Te, it has 7 O at 2.50 to 3.01 Å, where Te had 4 O at 1.88 to 2.13 Å, and lies 0.6 Å off the site, and one O atom has moved 1.2 Å away from the defect's site. Stiff modes rule the phonons' mean energy, so the Huang–Rhys factor is a lower bound. The electron is taken from its band's edge, though by this method it first traps itself in this crystal, by 0.48 eV, which would lower the zero-phonon line by as much. In our tests of an earlier version of this method in GaN, emission peaks were 0.15 to 0.9 eV too low, or 4 to 26% of its gap.", "With the Fermi level at the valence-band top, the formation energy is 6.59 eV at a charge of −2. By these runs that charge is never stable.", "O₂ is taken as no richer than at 1000 K and 1 bar, and all else is at 0 K. With the Fermi level less than 1.51 eV below the conduction-band bottom its energy is below zero, so it would form until it had pushed the Fermi level back.", "HSE06 often makes so wide a gap too narrow, by a few tenths of an eV or, in the widest, by over 2 eV, so levels may lie further from one edge or both than is given, and one just inside the true gap may be missed. The edges' error also passes into the formation energies of charged states, and of those with a shallow or localised carrier.", "The chemical potentials rest on energies at 0 K in r²SCAN, by our DFT code, of the elements, the host and any competing phases, each relaxed within its symmetry and searched for lower magnetic states in small cells. Those phases were picked from lists of known and predicted crystals by earlier calculations and learned potentials' estimates, so one may have been missed. Unmeasured cells that seem to be only the host with a little of the guest weren't counted.", "By these energies, which may misrank them, this crystal lies at least 3 meV per atom above another form of its formula. Competing phases that are at least four fifths that formula were raised by as much for that part of their atoms, or that difference would count many times over.", "Between the charges +1 and −1 this K's Bader charge changes by only 0.01 e, so the carriers that make that difference probably lie mostly on the host's atoms.", "Between the charges −1 and −3 this K's Bader charge changes by only 0.02 e, so the carriers that make that difference probably lie mostly on the host's atoms."], "on HSE06": ["Our DFT code then relaxed the perfect cell and six of the defect's structures in HSE06, on the same lattice. The perfect cell's atoms moved by up to 0.02 Å, which gained 0.09 eV, and the defect's structures were given the same moves beforehand. The valence-band top and the gap of 4.20 eV are HSE06's by our DFT code for the crystal's own cell, whose atoms were relaxed likewise, but on a k-mesh and with its symmetry kept. That widened the gap by 0.03 eV.", "At each structure's end our DFT code searched for a lower electronic state, with the net spin free. The atoms were held in that search, so it can miss a state that is lower only once they have moved. For the states that count it found none more than 0.03 eV lower.", "With r²SCAN, VASP also relaxed the states that are stable or nearly so in a larger supercell, of 96 atoms whose images lie 12.4 Å apart, and corrected them likewise. That changed their energies by −0.20 eV at +1, +0.12 eV at 0, +0.29 eV at −1, −0.16 eV at −2 and −0.10 eV at −3. HSE06 wasn't run in that cell, and its energies at those charges are given the same changes. A still larger cell might move a level by up to as much again, either way. Any other charge takes the change of the nearest one that was repeated without a trapped carrier. Where its own hole is spread and not trapped, that state takes the change of the one without it.", "As the Fermi level rises through the gap, the defect's charge goes from +1 to −1, then −3. (+1/−1) lies 1.22 eV above the valence-band top and 2.97 eV below the conduction-band bottom. It takes more than one electron at once (negative U), and there the charge 0 lies 0.30 eV higher. (−1/−3) lies 1.47 eV above the valence-band top and 2.72 eV below the conduction-band bottom. It takes more than one electron at once (negative U), and there the charge −2 lies 0.23 eV higher.", "Counting from the valence-band top, the study from r²SCAN's energies, in HSE06's gap of 4.17 eV on r²SCAN's structure, has (+1/−1) at 1.38 eV; (−1/−3) at 1.53 eV.", "At a charge of −3, it has 8 O at 2.53 to 2.91 Å, where Te had 6 O at 1.87 to 2.95 Å, and lies 0.7 Å off the site. At a charge of −1, it has 7 O at 2.50 to 2.99 Å, where Te had 5 O at 1.87 to 2.95 Å, and lies 0.6 Å off the site, and one O atom has moved 1.3 Å away from the defect's site. At a charge of +1, it has 6 O at 2.50 to 2.96 Å, where Te had 4 O at 1.87 to 2.12 Å, and lies 0.6 Å off the site, and 2 O atoms have moved 1.1 Å away from the defect's site.", "The defect's own relaxation in HSE06 gained 0.07 eV at +1, 0.07 eV at 0, 0.07 eV at −1, 0.03 eV at −2 and 0.03 eV at −3.", "The following capture's numbers are only for information, and aren't settled, since one of its two states isn't counted as stable. At a charge of −1 the defect can capture an electron from the conduction-band bottom, which frees 2.49 eV. Its luminescence isn't settled, since the larger supercell changed its two charges' energies unequally, and gave no relaxation energy that applies to it, so these numbers are only for information. Of that relaxation, 0.31 eV is the correction for the cell's size, mostly for the ions' polarisation beyond it. The motion and its forces are only those within the cell. By the forces that set off that motion, the phonons' mean energy is 57 meV, and so the Huang–Rhys factor is 29. That makes the band 0.73 eV wide at half its height in the cold, and 0.81 eV at 300 K. The two states' parabolas cross 0.11 eV up, which is the classical barrier to capture without light. Any error in HSE06's gap passes into these energies. This capture is at the level (−1/−2), 1.70 eV above the valence-band top and 2.49 eV below the conduction-band bottom. That isn't among the levels above, since the state at a charge of −2 misses being stable by 0.23 eV where it comes nearest. In that state, with one unpaired electron and 76% of the atoms' spin on two O and one Te, it has 8 O at 2.50 to 2.99 Å, where Te had 6 O at 1.87 to 2.95 Å, and lies 0.6 Å off the site, and one O atom has moved 0.8 Å away from the defect's site.", "HSE06 often makes so wide a gap too narrow, by a few tenths of an eV or, in the widest, by over 2 eV, so levels may lie further from one edge or both than is given, and one just inside the true gap may be missed."], "on DD-RSH-CAM": ["Our DFT code then relaxed the perfect cell and six of the defect's structures in DD-RSH-CAM, on the same lattice. The perfect cell's atoms moved by up to 0.05 Å, which gained 0.74 eV, and the defect's structures were given the same moves beforehand. The valence-band top and the gap of 4.97 eV are DD-RSH-CAM's by our DFT code for the crystal's own cell, whose atoms were relaxed likewise, but on a k-mesh and with its symmetry kept. That widened the gap by 0.08 eV. DD-RSH-CAM's share of exact exchange falls from 100% at short range to 20% at long range, which is the inverse of the crystal's electronic permittivity, and is half way between at 0.4 Å.", "At each structure's end our DFT code searched for a lower electronic state, with the net spin free. The atoms were held in that search, so it can miss a state that is lower only once they have moved. For the states that count it found none more than 0.03 eV lower.", "With r²SCAN, VASP also relaxed the states that are stable or nearly so in a larger supercell, of 96 atoms whose images lie 12.4 Å apart, and corrected them likewise. That changed their energies by −0.20 eV at +1, +0.12 eV at 0, +0.29 eV at −1, −0.16 eV at −2 and −0.10 eV at −3. DD-RSH-CAM wasn't run in that cell, and its energies at those charges are given the same changes. A still larger cell might move a level by up to as much again, either way. Any other charge takes the change of the nearest one that was repeated without a trapped carrier. Where its own hole is spread and not trapped, that state takes the change of the one without it.", "As the Fermi level rises through the gap, the defect's charge goes from +1 to −1, then −3. (+1/−1) lies 1.61 eV above the valence-band top and 3.36 eV below the conduction-band bottom. It takes more than one electron at once (negative U), and there the charge 0 lies 0.32 eV higher. (−1/−3) lies 1.95 eV above the valence-band top and 3.02 eV below the conduction-band bottom. It takes more than one electron at once (negative U), and there the charge −2 lies 0.30 eV higher.", "Counting from the valence-band top, the study from r²SCAN's energies, in HSE06's gap of 4.2 eV, has (+1/−1) at 1.38 eV; (−1/−3) at 1.53 eV. That puts (+1/−1) 2.79 eV and (−1/−3) 2.63 eV below HSE06's conduction-band bottom.", "At a charge of −3, it has 8 O at 2.53 to 2.93 Å, where Te had 6 O at 1.85 to 3.00 Å, and lies 0.7 Å off the site. At a charge of −1, it has 7 O at 2.50 to 2.98 Å, where Te had 4 O at 1.85 to 2.10 Å, and lies 0.6 Å off the site, and one O atom has moved 1.3 Å away from the defect's site. At a charge of +1, it has 6 O at 2.49 to 2.98 Å, where Te had 4 O at 1.85 to 2.10 Å, and lies 0.5 Å off the site, and 2 O atoms have moved 1.2 Å away from the defect's site.", "The defect's own relaxation in DD-RSH-CAM gained 0.40 eV at +1, 0.36 eV at 0, 0.31 eV at −1, 0.10 eV at −2 and 0.08 eV at −3.", "The following capture's numbers are only for information, and aren't settled, since one of its two states isn't counted as stable. At a charge of −1 the defect can capture an electron from the conduction-band bottom, which frees 2.72 eV. Its luminescence isn't settled, since the larger supercell changed its two charges' energies unequally, and gave no relaxation energy that applies to it, so these numbers are only for information. Of that relaxation, 0.34 eV is the correction for the cell's size, mostly for the ions' polarisation beyond it. The motion and its forces are only those within the cell. By the forces that set off that motion, the phonons' mean energy is 55 meV, and so the Huang–Rhys factor is 33. That makes the band 0.75 eV wide at half its height in the cold, and 0.84 eV at 300 K. The two states' parabolas cross 0.11 eV up, which is the classical barrier to capture without light. Any error in DD-RSH-CAM's gap passes into these energies. This capture is at the level (−1/−2), 2.25 eV above the valence-band top and 2.72 eV below the conduction-band bottom. That isn't among the levels above, since the state at a charge of −2 misses being stable by 0.30 eV where it comes nearest. In that state, with one unpaired electron and 80% of the atoms' spin on two O and one Te, it has 8 O at 2.51 to 3.01 Å, where Te had 4 O at 1.85 to 2.10 Å, and lies 0.6 Å off the site, and one O atom has moved 0.9 Å away from the defect's site.", "In our tests on oxides of Zn, Cd or main-group metals, DD-RSH-CAM's gap was usually wider than the measured one, in nine of them by 0.7 eV on average. So this gap may be too wide, and levels may lie nearer one edge or both than is given."]}, "run_times": ["HSE06 single point, with a search for lower states, in our DFT code, 2 runs (48 atoms): 151 to 175 s each on 8 vCPUs (AMD EPYC).", "HSE06 relaxation, with a search for lower states, in our DFT code, 8 runs (48 atoms): 140 to 976 s each on 8 vCPUs (AMD EPYC, Intel Xeon).", "HSE06 band edges of the host in our DFT code (12 atoms): 13 s on 16 vCPUs (AMD EPYC).", "HSE06 relaxation of the host's own cell in our DFT code (12 atoms): 64 s on 8 vCPUs (Intel Xeon).", "HSE06 band edges of the host in our DFT code (12 atoms): 73 s on 8 vCPUs (Intel Xeon).", "DD-RSH-CAM single point, with a search for lower states, in our DFT code, 2 runs (48 atoms): 201 to 283 s each on 8 vCPUs (AMD EPYC).", "DD-RSH-CAM relaxation, with a search for lower states, in our DFT code, 8 runs (48 atoms): 189 to 1,663 s each on 8 vCPUs (AMD EPYC, Intel Xeon).", "DD-RSH-CAM band edges of the host in our DFT code (12 atoms): 32 s on 16 vCPUs (AMD EPYC).", "DD-RSH-CAM relaxation of the host's own cell in our DFT code (12 atoms): 380 s on 8 vCPUs (Intel Xeon).", "DD-RSH-CAM band edges of the host in our DFT code (12 atoms): 66 s on 8 vCPUs (AMD EPYC).", "HSE06 single point of a reference in our DFT code, 2 runs (1 to 3 atoms): 16 to 43 s each on 8 vCPUs (AMD EPYC).", "r²SCAN single point, with a search for lower states, in our DFT code, 4 runs (48 atoms): 25 to 40 s each on 8 vCPUs (AMD EPYC, Intel Xeon).", "r²SCAN single point of a reference in our DFT code, 2 runs (1 to 3 atoms): 4 to 10 s each on 8 vCPUs (AMD EPYC).", "G₀W₀ of the host in our DFT code (12 atoms): 9 s on 16 vCPUs (AMD EPYC).", "G₀W₀ of a doped supercell in our DFT code, 3 runs (48 atoms): 162 to 327 s each on 16 vCPUs (Intel Xeon)."]}